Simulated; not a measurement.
{"formula": "SrCaF4", "space_group": "R-3m", "property": "point defect", "of": {"defect": "Ca vacancy"}, "method": {"name": "r²SCAN supercell at one k-point, searched from several starting structures in PBEsol, corrected for its size, and set against HSE06's band edges", "program": "VASP 6.6.1, with our DFT code for the band edges and the permittivity, and pydefect 0.10.1 for the correction", "known_error": "This sort of defect wasn't checked systematically, but donors' levels deeper than 0.1 eV were 0.4 eV from measured ones on average, and anion vacancies' 0.6 eV, and localised holes were up to 0.8 eV too deep; formation energies were 0.5 eV off for Schottky and Frenkel pairs, nearly all in halides, and a like calculation of neutral oxygen vacancies was 0.8 eV off."}, "notes": ["Charges from +2 to −2 were calculated, in a supercell of 66 atoms whose images lie 10.5 Å apart. There, at one mean-value k-point, away from Γ, VASP relaxed 29 defect structures with PBEsol, and then, with r²SCAN, the best at each charge that the defect held. A relaxation stops, often at its first step in the second functional, once it is predicted to gain under 4 meV more in the first or 8 meV in the second, and that gain is counted. One that runs out of steps may have up to 50 meV left. The size correction (after Kumagai and Oba) uses a static permittivity of 6.8 to 7.6 by axis.", "The remaining notes are on the crystal's structure and ground state.", "The gap of a halide in r²SCAN is typically 25 to 35% too narrow, by our tests."], "caution": "Some of these results are doubtful; see the notes after them.", "structure": {"cell": {"a": 3.979, "c": 19.408}, "sites": [["Sr", "3a", 0, 0, 0], ["Ca", "3b", 0, 0, 0.5], ["F", "6c", 0, 0, 0.1292], ["F", "6c", 0, 0, 0.3794]], "relaxed_in": "r²SCAN", "starting_structure": "a calculated one from the Alexandria database"}, "values": {"host_band_gap_eV": 9.04, "stable_charges": [0, -1, -2], "further_charges_may_be_stable": true, "transition_levels": [{"charges": "0/-1", "above_valence_band_eV": null, "below_conduction_band_eV": null}, {"charges": "-1/-2", "above_valence_band_eV": 3.54, "below_conduction_band_eV": 5.5, "kind": "hole localised at the defect"}], "formation_energy_with_fermi_level_at_valence_band_top_eV": {"0": 4.26, "-1": 4.45, "-2": 7.99}, "formation_energy_with_fermi_level_in_mid_gap_eV": -1.05, "growth_for_these_energies": {"favours_the_defect": "most", "chemical_potentials_from_elements_at_0_K_eV": {"Ca": -10.55}, "in_equilibrium_with": ["the phases into which the crystal would decompose, in its place", "F₂ gas at 1000 K and 1 bar", "solid CaF₂ from the Materials Project"]}, "opposite_growth": {"chemical_potentials_from_elements_at_0_K_eV": {"Ca": -0.01}, "in_equilibrium_with": ["the phases into which the crystal would decompose, in its place", "elemental Sr", "solid CaF₂ from the Materials Project", "solid SrF₂ from the Materials Project"], "adds_to_formation_energy_eV": 10.54}, "unpaired_electrons": {"0": 0, "-1": 1, "-2": 0}, "capture_of_a_carrier": {"charge_before": -1, "captures": "electron", "zero_phonon_line_eV": 5.5, "relaxation_energy_eV": 2.81, "mean_phonon_energy_meV": 48, "huang_rhys_factor": 58.1, "classical_barrier_to_nonradiative_capture_eV": 0.65, "emission_peak_if_radiative_eV": 2.7, "emission_width_at_300_K_eV": 1.01}}, "ground_state": {"method": "r²SCAN", "program": "our DFT code", "energy_above_hull_meV_per_atom": 15, "magnetic_order": "none"}, "notes_on_the_results": {"notes": ["Aligned by the mean electrostatic potential, HSE06's valence-band top lies 1.04 eV below r²SCAN's, and its conduction-band bottom 0.37 eV above r²SCAN's, whose gap is 7.62 eV with the supercell's settings. Unless it is said below, a deep level stays put while those edges move, so its depth changes by that edge's shift.", "The level (0/−1) isn't settled, since if the localised hole comes out too deep, it comes out too near the valence band. The crossing (0/−2) doesn't depend on that, and lies 1.86 eV above the valence-band top. At the level (−1/−2) the hole is localised on a pair of F that were 2.61 Å apart. Its energy is taken from the orbital that it empties, in the distorted cell with that orbital filled, since r²SCAN would spread it out, and moves with the valence-band top from r²SCAN to HSE06.", "At a charge of −2, its 8 nearest F (at first 2.34 to 2.41 Å away) move about 0.3 Å outwards. At a charge of 0, one F atom nearby moves 1.4 Å towards the site, and then has 2 F at 1.67 to 1.77 Å, while one other F atom moves 0.7 Å. At a charge of −1 the defect has the localised hole. It is shared by two F, which close from 2.61 to 2.00 Å and hold 65% and 33% of its orbital.", "These energies put the crystal 15 meV per atom above its competing phases of other formulas, which is within the functional's error, so it is taken as level with them, which narrows the chemical potentials' range or fixes them.", "At a charge of −1 the defect can capture an electron from the conduction-band bottom, which frees 5.50 eV. The atoms then move, by 4.3 amu^½ Å in mass-weighted distance, and give 2.81 eV to phonons, so the emission peaks at 2.70 eV. Of that relaxation, 0.63 eV is the correction for the cell's size, mostly for the ions' polarisation beyond it. The motion and its forces are only those within the cell. By the forces that set off that motion, the phonons' mean energy is 48 meV, and so the Huang–Rhys factor is 58. That makes the band 0.87 eV wide at half its height in the cold, and 1.01 eV at 300 K. The two states' parabolas cross 0.65 eV up, which is the classical barrier to capture without light. Any error in HSE06's gap passes into these energies. Stiff modes rule the phonons' mean energy, so the Huang–Rhys factor is a lower bound. In our tests in GaN, this method's emission peaks were 0.15 to 0.9 eV too low.", "At a charge of 0 or above, the vacancy's holes can bond the anions around it in many ways. So further starting structures brought those anions together, or moved one towards the empty site. The most promising new structures, if any, were also relaxed in r²SCAN, and count where it finds them clearly lower. A still lower one isn't ruled out. At a charge of +1, r²SCAN's own state would be stable. It is left out, since this method can't put a further hole's energy on the same footing as the trapped first one's, so the defect may well turn positive.", "These further numbers aren't settled. A state at a charge of +1 isn't counted, since this method can't put a further, loosely held hole on the same footing as the trapped first one. If it is counted, then by r²SCAN's own states, at +2, +1, 0, −1 and −2, without the trapped one, (+1/0) lies 1.21 eV above the valence-band top.", "With the Fermi level at the valence-band top, Sr on Ca's site and a distant vacancy of Sr together cost 3.2 eV less, so there this vacancy may turn into such a pair. By this method a hole also traps itself in the perfect crystal, by 2.08 eV, so no more than the rest of its depth binds it to the defect.", "These numbers aren't settled, and are only for information. Counted from the valence-band top, the runs put the level (0/−1) at 0.19 eV.", "F₂ is taken as no richer than at 1000 K and 1 bar, and all else is at 0 K. With the Fermi level less than 5.04 eV below the conduction-band bottom its energy is below zero, so it would form until it had pushed the Fermi level back.", "The charge −1 may not be stable, since its hole moves with a band edge that may lie far beyond HSE06's. Only the nearest neighbours are listed, so longer bonds may be left out. HSE06 often makes so wide a gap too narrow, by a few tenths of an eV or, in the widest, by over 2 eV, so levels may lie further from one edge or both than is given, and one just inside the true gap may be missed. The edges' error also passes into the formation energies of charged states, and of those with a shallow or localised carrier.", "Another form of this crystal is 1 meV per atom lower, so this one may be unstable to a distortion that this supercell can't hold."]}, "run_times": {"this_property": ["Our DFT code, r²SCAN single point (6 atoms, 108 k-points): 5 s on 4 vCPUs (Intel Xeon).", "Our DFT code, HSE06 single point with band energies (6 atoms, 64 k-points, bands at 1 k-point): 9 s on 16 vCPUs (AMD EPYC).", "Our DFT code, r²SCAN single point with band energies (6 atoms, 256 k-points, bands at 4 k-points): 8 s on 4 vCPUs (Intel Xeon).", "Our DFT code, r²SCAN DFPT Γ-point phonons, permittivity and Born charges with their ground state (6 atoms, 108 k-points, further k-points of its own for the field's response): 30 s on 4 vCPUs (Intel Xeon).", "pydefect, finite-size charge corrections, 31 runs: 1 to 3 s each on 4 vCPUs, summing to 73 s.", "Its runs, timed or not, include those on the perfect crystal, and any on an element, but not those behind its hull of competing phases."]}}